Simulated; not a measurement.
{"formula": "SrCa5Mn4Ga2O16", "space_group": "Pm", "property": "magnetic moments under pressure", "method": {"name": "r²SCAN+U (U = 1.7 eV on Mn), from cells of slightly less and more volume with the shape and atoms relaxed, at 0 K", "program": "dft", "known_error": "In our tests of r²SCAN on three strongly magnetic metals, the net moment's fall with pressure was within 12% of the measured one in two of them, but three times too small in YFe₂, and in 29 crystals whose d ln m/d ln V was 1 or more, another meta-GGA found no magnetic order in half, and typically differed by a factor of two in the rest."}, "notes": ["The remaining notes are on the crystal's structure and ground state.", "r²SCAN+U can choose the wrong magnetic order, or give one to a crystal that really has none."], "caution": "The crystal's structure or ground state is in some doubt; see the notes after the results.", "values": {"log_moment_slope_with_log_volume": 0.45, "hydrostatic_bulk_modulus_GPa": 152}, "structure": {"cell": {"a": 5.369, "b": 11.017, "c": 5.535, "beta": 89.95}, "sites": [["Sr", "1a", 0.0028, 0, -0.0003], ["Ca", "1a", 0.4977, 0, 0.4859], ["Ca", "2c", 0.0189, 0.31, 0.0257], ["Ca", "2c", 0.5174, 0.3088, 0.4684], ["Mn", "2c", 0.0054, 0.1714, 0.502], ["Mn", "2c", 0.5061, 0.1713, 0.9897], ["Ga", "1b", 0.0587, 0.5, 0.5702], ["Ga", "1b", 0.5587, 0.5, 0.922], ["O", "1a", 0.0077, 0, 0.5496], ["O", "1a", 0.5049, 0, 0.9233], ["O", "1b", 0.407, 0.5, 0.6173], ["O", "1b", 0.9073, 0.5, 0.8756], ["O", "2c", 0.2581, 0.1564, 0.249], ["O", "2c", 0.2597, 0.1975, 0.7408], ["O", "2c", 0.4792, 0.356, 0.0645], ["O", "2c", 0.7498, 0.1556, 0.2514], ["O", "2c", 0.7616, 0.1983, 0.755], ["O", "2c", 0.9792, 0.3561, 0.428]], "relaxed_in": "r²SCAN+U (U = 1.7 eV on Mn)", "starting_structure": "a calculated one from the Materials Project"}, "ground_state": {"method": "r²SCAN+U", "program": "dft", "energy_above_hull_meV_per_atom": 2, "magnetic_order": "ferromagnetic", "kind_of_order_is_decided_in_this_method": false}, "notes_on_the_results": {"notes": ["With 2% less and more volume (steps of 0.02 in ln V), and the shape and atoms relaxed, in the same magnetic order, the pressure changes by +3.19 and −2.90 GPa, which is a bulk modulus of 152 GPa. Each 1% of volume changes a by 0.38%, b by 0.32% and c by 0.30%, and the angles too.", "The integral of the spin density's size, which is 0.56 μB per atom, changes by −0.87% when squeezed and by +0.94% when stretched, so d ln m/d ln V is 0.45. The net moment doesn't change.", "The remaining notes are on the crystal's structure and ground state.", "The magnetic order is undecided, since the lowest states are too close to rank with confidence.", "The crystal comes out as a metal with its U, which suits insulators: a U favours moments, and an order of charges or orbitals that would open a gap can be missed."]}, "run_times": {"this_property": ["r²SCAN+U relaxation in a fixed cell, 9 runs (28 atoms, 270 k-points, spin-polarised): from 3.9 min (4 steps) to 5.7 min (5 steps) on 16 vCPUs (AMD EPYC), summing to 42 min."]}}